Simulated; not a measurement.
{"formula": "SiS2", "space_group": "Ibam", "property": "large polarons", "method": {"name": "r²SCAN+rVV10, by Fröhlich's model and Feynman's solution of it, from the band masses, the Born charges and the vibrations at Γ, with the response to a field in r²SCAN", "program": "dft", "known_error": "In our tests on six simple semiconductors and halides, the electrons' coupling lay within 20% of the value that follows from measurements in five (listed by Devreese, arXiv:cond-mat/0004497) and was half of it in CuCl (whose measured phonon we took from memory), and holes, edges of d or f bands and compounds of Pb, Bi or Po weren't tested."}, "notes": ["Masses are in electron masses, at the polar phonons' energy from each band edge, and α is the Fröhlich coupling. The model leaves out short-range forces, which can trap a carrier whatever its α.", "Here k is in the reciprocal vectors of the cell that is given.", "The remaining notes are on the crystal's structure and ground state.", "The crystal lies 7 meV per atom above another structure of this formula, one from the Materials Project in space group P2_1/c, whose strongest bonds, judged by their lengths, form layers.", "A real form can lie above another if it is made at high pressure or temperature. DFT can also misrank two forms, as r²SCAN puts rutile above anatase, and hcp Co above bcc.", "The gap in r²SCAN+rVV10 is typically 20 to 30% too narrow, by our tests."], "caution": "Some of these results are doubtful; see the notes after them.", "values": {"electron_frohlich_coupling": 0.697, "electron_polaron_binding_meV": 48, "electron_polaron_mass_m_e": 1.0, "hole_frohlich_coupling": 0.915, "hole_polaron_binding_meV": 62, "hole_polaron_mass_m_e": 2.0, "mean_longitudinal_polar_phonon_meV": 67}, "structure": {"cell": {"a": 5.538, "b": 9.543, "c": 5.524}, "sites": [["Si", "4a", 0, 0, 0.25], ["S", "8j", 0.2109, 0.1184, 0]], "relaxed_in": "r²SCAN+rVV10", "starting_structure": "a measured one from the Crystallography Open Database"}, "ground_state": {"method": "r²SCAN+rVV10", "program": "dft", "energy_above_hull_meV_per_atom": 7, "magnetic_order": "none"}, "notes_on_the_results": {"notes": ["ε∞ is 3.93 and ε₀ is 5.07, and 1/ε∞ − 1/ε₀, as a mean over directions, is 0.0499. The longitudinal polar modes that screen most lie between 61 and 75 meV.", "Electrons, at a point near k = (0, 1, 0.17): the conductivity mass is 0.89, and α uses ⟨√m⟩² = 0.91. Summed over the polar modes, α is 0.70, and with a mean phonon of 68 meV the length √(ħ/2mω) is 7.8 Å. The polaron is bound by 47.7 meV, and its mass is 1.0.", "Holes, at a point near k = (0.55, 0, 0): the conductivity mass is 1.6, and α uses ⟨√m⟩² = 1.8. Summed over the polar modes, α is 0.91, and with a mean phonon of 67 meV the length √(ħ/2mω) is 5.6 Å. That is only a few atomic spacings, so the model's values are rough. The polaron is bound by 62.2 meV, and its mass is 2.0. With the band's anisotropy, the coupling is taken to add to the polaron's mass as α = 1.08 would in a round band. By direction and band, the masses run from about 1.2 to 6.0 or more, so one mass stands for them only roughly."]}, "run_times": {"this_property": ["r²SCAN+rVV10 finite-difference Γ-point phonons with their ground state (6 atoms, 72 k-points): 77 s on 16 vCPUs (Intel Xeon).", "r²SCAN DFPT permittivity and Born charges with their ground state (6 atoms, 72 k-points, 288-point k-mesh for the field's response in a reduced basis): 71 s on 4 vCPUs (AMD EPYC).", "r²SCAN+rVV10 single point with band energies, 3 runs (6 atoms, 72 k-points): from 7 s (bands at 1 k-point) to 13 s (bands at 98 k-points) on 4 vCPUs (Intel Xeon), summing to 33 s.", "Together these used 27 vCPU-minutes."]}}